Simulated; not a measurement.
{"property": "capture of carriers at a defect's level", "host": "diamond", "formula": "C", "space_group": "Fd-3m", "defect": "O on a site of C next to S on a site of C", "symbol": "O_C–S_C", "level": "(-1/-2)", "series": ["Capture at the levels of O_C–S_C in diamond", "Capture at the (-1/-2) level of O_C in diamond, alone and with a neighbouring defect", "Capture at the (-1/-2) level of S_C in diamond, alone and with a neighbouring defect"], "method": "Every value is calculated by DFT, and not measured, in our plane-wave PAW DFT code. Each is under its method's name: the screened hybrid HSE06; DD-r²SCAN, which is r²SCAN with a share of 1/ε∞ = 0.173 of unscreened exact exchange; the middle-range hybrid HISS; or plain r²SCAN, whose gap is too narrow. The cell has 216 sites, on r²SCAN's lattice, with a shifted 2×2×2 k-mesh and smooth cutoffs centred on 510 eV (HSE06 and HISS) and 540 eV (DD-r²SCAN and r²SCAN). Each charge's start came from a search of many sites, shapes and spins in r²SCAN and HSE06, on an earlier build. HSE06 relaxed those starts. To find two states that a downhill path joins, one charge's structure is then given the other charge and relaxed. Each method relaxed both states at those spins, and followed each along the line through the minima, with closed shells kept unpolarised. Lower electronic states were searched for at both minima's structures, and not at the other points. The points take a looser SCF tolerance than the default, which moved a test's energy by under 0.2 meV. Where the carrier leaves its orbital on the defect, the difference of the two curves is extended as a straight line. Levels have Kumagai and Oba's correction (Phys. Rev. B 89, 195205), and count from that method's own band edges. Cross-sections follow Alkauskas, Yan and Van de Walle (Phys. Rev. B 90, 075202), on each method's anharmonic curves. All take HSE06's electron–phonon coupling with the bands within 26 meV of the edge, uncorrected for the cell's charge, and a point charge's Sommerfeld factor at HSE06's harmonic mean mass. That analysis is by our own code. There is no spin–orbit coupling, dispersion term, vibrational entropy or narrowing of the gap by vibrations.", "lab_check": {"result": "This kind missed most of the marks that were set before it was compared with measurements. Only its levels passed. The figures are HSE06's, mostly for Si, Ge and GaN, and no gate oxide or silicon nitride was checked.", "levels": "Passed in HSE06 and DD-r²SCAN, and missed in the other two. 55 of 57 were found, and missed by 0.13 eV on average (10% of the gap), and by up to 0.67. DD-r²SCAN's missed by 0.13, HISS's by 0.18 and r²SCAN's by 0.28. Differences within a host missed by 0.14 eV, which is 90% of their mean size, though those over 0.2 eV had the right sign in 93% of pairs. The only three in oxides (Ga₂O₃ and ZnO) were all about 0.4 eV too shallow (34 to 71% of their depth). HSE06's gaps of GaN and AlN are 8% too narrow, and the other hybrids' 5 to 16% too wide. Oxides' gaps may be further off.", "relaxation_energies": "Missed. 20 were too large by 0.17 eV on average (53% of the measured mean), as an offset and not a factor, and the other hybrids' were larger still. In GaN about 0.07 eV of that comes from how the measured ones are defined. Changes within a host were good to 28%, and those over 0.1 eV had the right sign in 96% of pairs. Ten phonon energies were 37% too low, largely as they leave out the ions beyond the cell.", "light": "Missed. All 16 energies were too low, by 0.45 eV on average (17%; DD-r²SCAN's missed by 12% and HISS's by 11%) and by up to 1.3 in ZnO, though changes over 0.2 eV within a host all had the right sign. Ten widths in GaN were within 11% on average, but their order was unreliable.", "cross_sections": "Missed badly. 30 of 44 got a value. The 16 that release under three times their relaxation energy were off by a median factor of 10, and by up to 10⁵. The other 14 were off by a median factor of about 6,000, and by up to 10¹⁰ or more, nearly all too low, as were all 7 at attractive centres.", "barriers": "Missed. The cross-sections' own had a value for only 11, which missed by 0.02 eV on average, or as much as their size. Of the 16 classical barriers on the curves, 8 were under 0.1 eV, and the rest were 0.12 to 2.3 eV. So a high barrier or a small cross-section here doesn't show that the real capture is slow."}, "known_error": "A random sample, of 69 levels of 25 defects, was repeated in HSE06 in a cell about twice as large, at one k-point. In gaps over 2 eV the levels moved by 0.3% of the gap on average, the relaxation energies by 1.5% of their mean and the barriers by 5% of theirs. In narrower gaps those were 1.3%, 7% and 27%, the last mostly in a few cases. Cross-sections typically moved under twofold, but at worst by over 10⁵ (in Ge). By the later, fuller set of those repeats, about one in nine distances between the minima, and one in seven Huang–Rhys factors, moved by 10% or more. Searching 26 crossings in all coordinates changed their barriers by about 20% of their mean, and lowered 5 by over 0.1 eV. In a small cell, VASP's HSE06 repeated 172 sums of the two relaxation energies to 0.3% of their mean in the wider gaps, and to 0.5% in the narrower. In one more it ended in another electronic state, and was 55% higher. A barrier that rests on an extended curve is rough. Searching 61 defects again, with three times the random moves, found a lower state at 7 of their 183 stable charges (4%).", "definitions": "Q is the mass-weighted distance along the straight line from the higher charge's minimum (x = 0) to the lower's (x = 1). A charge's relaxation energy is its energy at the other's structure above its own minimum. Its phonon energy is from the cell's curvature along Q about that minimum, and its Huang–Rhys factor counts the phonons in its relaxation. A barrier on the curves is the least classical energy at which the two states meet, with the carrier at its band's edge. Tunnelling or a crossing off the line can make a real activation energy far lower, and a repulsive centre's field adds to it. Marcus's is (released − λ)²/4λ, for the mean relaxation energy λ, where the two are within twofold. A capture is inverted if it releases more than the final charge's relaxation energy. Light's energies are vertical ones, between the level and that band's edge. They're given where they lie in the gap and both charges keep the carrier on the defect, and don't show that it glows. A width is at half height, for a Gaussian. It takes one vibration along the line for all those in the cell, and so is narrower than they would give wherever soft and stiff ones both take part. A cross-section is for direct capture by many phonons alone, into one final structure, and is the coefficient over √(3kT/m), with the density-of-states mass. It leaves out capture through excited or hydrogen-like states, other vibrations, Auger capture and light, so a real one can be far larger. The carrier is taken to be in its band, though many oxides trap holes by themselves. A host's atom between the sites, with an empty site beside it, has sometimes just swung aside by about 1 Å, with its bonds whole. A small v is a vacancy.", "notes_with_values_in_HSE06_unless_they_name_another_method": ["Some of these results are doubtful; see the notes after them."], "band_gap_eV": {"HSE06": 5.3, "DD-r²SCAN": 5.59, "HISS": 6.02, "r²SCAN": 4.36}, "level_above_valence_band_eV": {"HSE06": 5.18, "DD-r²SCAN": 5.33, "HISS": 5.7, "r²SCAN": 4.54}, "distance_between_the_minima_u½Å": {"HSE06": 0.39, "DD-r²SCAN": 0.39, "HISS": 0.45, "r²SCAN": 0.33}, "longest_move_of_an_atom_Å": {"HSE06": 0.05, "DD-r²SCAN": 0.05, "HISS": 0.05, "r²SCAN": 0.04}, "states": [{"charge": -1, "net_spin_μB": 1, "structure_in_HSE06": "One O lies 0.79 Å from a 4-fold site of C, with 2 C at 1.27 to 1.31 Å. One S lies 0.49 Å from a 4-fold site of C, with 6 C at 1.83 to 2.22 Å and 1 O at 2.30 Å. A 4-fold site of C is empty, 1.41 Å from the O and 1.06 Å from the S. Those two atoms are 2.30 Å apart. Of the host's other atoms, these have drawn apart: C–C from 1.54 to 2.30 Å.", "relaxation_energy_eV": {"HSE06": 0.12, "DD-r²SCAN": 0.12, "HISS": 0.15, "r²SCAN": 0.09}, "phonon_energy_meV": {"HSE06": 80, "DD-r²SCAN": 81, "HISS": 77, "r²SCAN": 84}, "Huang_Rhys_factor": {"HSE06": 1.4, "DD-r²SCAN": 1.4, "HISS": 1.9, "r²SCAN": 1.1}}, {"charge": -2, "net_spin_μB": 0, "structure_in_HSE06": "One O lies 0.78 Å from a 4-fold site of C, with 2 C at 1.28 to 1.31 Å. One S lies 0.47 Å from a 4-fold site of C, with 6 C at 1.82 to 2.29 Å and 1 O at 2.32 Å. A 4-fold site of C is empty, 1.42 Å from the O and 1.08 Å from the S. Those two atoms are 2.32 Å apart. Of the host's other atoms, these have drawn apart: C–C from 1.54 to 2.30 Å.", "relaxation_energy_eV": {"HSE06": 0.12, "DD-r²SCAN": 0.12, "HISS": 0.15, "r²SCAN": 0.09}, "phonon_energy_meV": {"HSE06": 81, "DD-r²SCAN": 82, "HISS": 79, "r²SCAN": 84}, "Huang_Rhys_factor": {"HSE06": 1.5, "DD-r²SCAN": 1.4, "HISS": 1.9, "r²SCAN": 1.1}}], "electron_capture": {"reaction": "O_C–S_C(-1) + e⁻ → O_C–S_C(-2)", "centre": "repulsive", "energy_released_eV": {"HSE06": 0.12, "DD-r²SCAN": 0.25, "HISS": 0.32, "r²SCAN": -0.18}, "barrier_on_the_curves_eV": {"HSE06": 0.0, "DD-r²SCAN": 0.04, "HISS": 0.04}, "Marcus's_barrier_eV": {"HSE06": 0.0, "DD-r²SCAN": 0.04, "HISS": 0.05, "r²SCAN": 0.21}, "emitted_light_eV": {"DD-r²SCAN": 0.14, "HISS": 0.17}, "absorbed_light_that_frees_the_carrier_eV": {"HSE06": 0.23, "DD-r²SCAN": 0.37, "HISS": 0.46}, "direct_multiphonon_cross_section_at_300_K_cm²": {"HSE06": 5.7e-19, "DD-r²SCAN": 5.5e-19, "HISS": 5.9e-19, "r²SCAN": 6.5e-23}, "its_range_among_the_hybrids_in_decades": 0.0, "in_HSE06": {"coupling_eV_per_u½Å": 0.05, "coupling_taken_at": "O_C–S_C(-2)", "Sommerfeld_factor_at_300_K": 0.00065, "coefficient_at_300_K_cm³_per_s": 9.6e-12, "cross_section_cm²": {"150 K": 6.3e-20, "450 K": 1.5e-18}, "its_activation_energy_near_300_K_eV": 0.07}}, "hole_capture": {"reaction": "O_C–S_C(-2) + h⁺ → O_C–S_C(-1)", "centre": "attractive", "energy_released_eV": {"HSE06": 5.18, "DD-r²SCAN": 5.33, "HISS": 5.7, "r²SCAN": 4.54}, "barrier_rests_on_an_extended_curve_in": "HISS", "barrier_on_the_curves_eV": {"HSE06": "over 2.5", "DD-r²SCAN": "over 2.5", "HISS": "over 2.5", "r²SCAN": "over 2.5"}, "Marcus's_barrier_eV": {"HSE06": "over 2.5", "DD-r²SCAN": "over 2.5", "HISS": "over 2.5", "r²SCAN": "over 2.5"}, "emitted_light_eV": {"HSE06": 5.06, "DD-r²SCAN": 5.22, "HISS": 5.56}, "its_width_at_0_K_eV": {"HSE06": 0.23, "DD-r²SCAN": 0.23, "HISS": 0.25}, "absorbed_light_that_frees_the_carrier_eV": {"DD-r²SCAN": 5.45, "HISS": 5.85}, "doubts_on_the_cross_section": "In HSE06 the capture releases over three times its relaxation energy, where one vibration gives far too little, and other routes usually take over. An attractive centre often captures much faster through its hydrogen-like states.", "direct_multiphonon_cross_section_at_300_K_cm²": {"HSE06": "under 1e-24", "DD-r²SCAN": "under 1e-24", "HISS": "under 1e-24", "r²SCAN": "under 1e-24"}, "in_HSE06": {"coupling_eV_per_u½Å": 0.035, "coupling_taken_at": "O_C–S_C(-1)", "Sommerfeld_factor_at_300_K": 32.0}}, "agreement_between_methods": {"the_level_lies": {"in the gap's upper half": "HSE06, DD-r²SCAN and HISS", "outside the gap": "r²SCAN"}, "the_lower_barrier_on_the_curves_is": {"the electron's": "HSE06, DD-r²SCAN, HISS and r²SCAN"}, "the_electron's_capture_is": {"not inverted": "HSE06 and r²SCAN", "inverted": "DD-r²SCAN and HISS"}, "the_hole's_capture_is": {"inverted": "HSE06, DD-r²SCAN, HISS and r²SCAN"}, "range_of_λ_among_the_hybrids_as_percent_of_its_mean": 24}, "atoms_in_HSE06": {"orbital_that_takes_the_carrier": "By Löwdin's projections at x = 0.5 and one k-point, which can make like atoms differ, it has 19% on S1 (mostly s), 15% on C4 (mostly p), 15% on C3 (mostly p), 10% on C7 (mostly p) and 6% on C1 (mostly p), and 6% on the half of the atoms that is furthest from the defect.", "bonds_and_near_distances_that_change_most_Å_from_-1_to_-2": ["C3–S1 2.225 → 2.287", "C4–S1 2.225 → 2.287", "C7–S1 1.894 → 1.936", "C8–C3 1.558 → 1.529", "C9–C4 1.558 → 1.529", "C7–C10 1.523 → 1.496"], "columns": "atom | place at x = 0, in Å from the defect's middle | move to x = 1, in Å | moments at x = 0 and 1, in μB", "nearest_atoms": ["O1 | 0.86 -0.14 0.86 | 0.00 0.01 0.00 | 0.03 0.00", "S1 | -0.72 0.40 -0.72 | -0.01 0.03 -0.01 | 0.15 0.00", "C1 | 0.53 1.04 0.53 | 0.01 0.02 0.01 | 0.05 0.00", "C2 | 1.76 -0.45 1.76 | 0.00 0.00 0.00 | 0.01 0.00", "C3 | 0.80 -1.17 -1.14 | 0.02 -0.04 0.00 | 0.16 0.00", "C4 | -1.14 -1.17 0.80 | 0.00 -0.04 0.02 | 0.16 0.00", "C5 | -0.06 1.58 -1.96 | 0.00 0.01 0.00 | 0.00 0.00", "C6 | -1.96 1.58 -0.06 | 0.00 0.01 0.00 | 0.00 0.00", "C7 | -1.96 -0.33 -1.96 | -0.03 0.01 -0.03 | 0.09 0.00", "C8 | 1.65 -2.04 -0.15 | 0.01 -0.01 0.00 | 0.02 0.00", "C9 | -0.15 -2.04 1.65 | 0.00 -0.01 0.01 | 0.02 0.00", "C10 | -2.80 0.62 -2.80 | -0.02 -0.01 -0.02 | 0.02 0.00"]}, "curves_in_HSE06": {"columns": "x | Q in u½Å | the cell's energy in eV above its own minimum, of O_C–S_C(-1) | of O_C–S_C(-2). Brackets mark a point that the curve leaves out, as one charge's electrons are changing their state there or before it, and a dash one that wasn't obtained.", "points": ["-4.62 | -1.80 | 2.604 | 3.665", "-3.41 | -1.33 | 1.404 | 2.274", "-2.24 | -0.87 | 0.604 | 1.243", "-1.09 | -0.43 | 0.141 | 0.520", "0.00 | 0.00 | 0.000 | 0.120", "0.25 | 0.10 | 0.007 | 0.067", "0.50 | 0.19 | 0.029 | 0.030", "0.75 | 0.29 | 0.066 | 0.008", "1.00 | 0.39 | 0.117 | 0.000", "2.08 | 0.81 | 0.501 | 0.141", "3.22 | 1.26 | 1.198 | 0.603", "4.37 | 1.71 | 2.208 | 1.404", "5.57 | 2.17 | 3.591 | 2.606"]}, "host_crystal": {"primitive_cell_Å": ["0.0000 1.7799 -1.7799", "-1.7799 -1.7799 0.0000", "0.0000 1.7799 1.7799"], "supercell_matrix": [[-3, 0, 3], [-3, 0, -3], [-3, -6, -3]], "nearest_image_Å": 10.7, "means_over_directions_in_r²SCAN": {"optical_permittivity": 5.78, "static_permittivity": 5.78}, "masses_of_one_band_and_valley_in_HSE06": {"electron": {"density_of_states": 0.48, "harmonic_mean": 0.37}, "hole": {"density_of_states": 0.61, "harmonic_mean": 0.33}}}, "notes_on_the_results": {"notes_with_values_in_HSE06_unless_they_name_another_method": ["In r²SCAN the level lies outside the gap, so one of the two charges would give up its carrier to a band.", "At the charge -1 the O has left its site for the middle of a C–C bond, and the other guest has moved towards the emptied site, so the pair's name fits poorly.", "At the charge -2 the O has left its site for the middle of a C–C bond, and the other guest has moved towards the emptied site, so the pair's name fits poorly."]}, "run_times": ["HSE06 relaxation and search for lower electronic states in our DFT code, 3 runs (216 atoms): 33 to 42 s each on one H100.", "HSE06 in our DFT code: both charges' relaxations, the points of both curves, and the searches for lower electronic states (216 atoms): 282 s on one H100.", "HSE06 relaxation of the perfect supercell, and band edges in the primitive cell, in our DFT code (216 atoms): 13 s on one H100.", "HSE06 electron–phonon couplings with the band edges in our DFT code (216 atoms): 204 s on one H100.", "DD-r²SCAN in our DFT code: both charges' relaxations, the points of both curves, and the searches for lower electronic states (216 atoms): 318 s on one H100.", "DD-r²SCAN relaxation of the perfect supercell, and band edges in the primitive cell, in our DFT code (216 atoms): 15 s on one H100.", "HISS in our DFT code: both charges' relaxations, the points of both curves, and the searches for lower electronic states (216 atoms): 333 s on one H100.", "HISS relaxation of the perfect supercell, and band edges in the primitive cell, in our DFT code (216 atoms): 24 s on one H100.", "r²SCAN in our DFT code: both charges' relaxations, the points of both curves, and the searches for lower electronic states (216 atoms): 1,388 s on 32 vCPUs (AMD EPYC 9755).", "r²SCAN relaxation of the perfect supercell, and band edges in the primitive cell, in our DFT code (216 atoms): 38 s on 32 vCPUs (Intel Xeon)."]}